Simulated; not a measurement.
{"formula": "Mg2GeS4", "space_group": "Pnma", "property": "point defect", "of": {"defect": "Mg vacancy", "site": ["Mg", "4c", 0.2307, 0.25, 0.4957]}, "method": {"name": "HSE06 supercell at one k-point, with the atoms held where r²SCAN left them after a search in PBEsol, and corrected for its size", "program": "VASP 6.6.1, with our DFT code for the band gap and the permittivities, and pydefect 0.10.1 for the correction", "known_error": "This sort of defect wasn't checked systematically, but donors' levels deeper than 0.1 eV were 0.3 eV from measured ones on average, and anion vacancies' 0.5 eV; it binds localised holes less deeply than our study in r²SCAN, by up to 2 eV in the widest gaps."}, "notes": ["At a charge of 0 or above, the vacancy's holes can bond the anions around it in many ways. So further starting structures brought those anions together, or moved one towards the empty site. The most promising new structures, if any, were also relaxed in r²SCAN, and count where it finds them clearly lower. A still lower one isn't ruled out.", "Only the nearest neighbours are listed, so longer bonds may be left out.", "The remaining notes are on the crystal's structure and ground state.", "The gap in r²SCAN is typically 20 to 30% too narrow, by our tests."], "caution": "Some of these results are doubtful; see the notes after them.", "structure": {"cell": {"a": 12.83, "b": 7.463, "c": 6.024}, "sites": [["Mg", "4a", 0, 0, 0], ["Mg", "4c", 0.2307, 0.25, 0.4957], ["Ge", "4c", 0.4107, 0.25, 0.913], ["S", "4c", 0.0685, 0.25, 0.744], ["S", "4c", 0.4075, 0.25, 0.2763], ["S", "8d", 0.167, 0.5179, 0.2492]], "relaxed_in": "r²SCAN", "starting_structure": "a calculated one from the Materials Project"}, "values": {"host_band_gap_eV": 3.5, "stable_charges": null, "transition_levels": [{"charges": "+2/0", "above_valence_band_eV": null, "below_conduction_band_eV": null}, {"charges": "0/-2", "above_valence_band_eV": 1.34, "below_conduction_band_eV": 2.16}]}, "ground_state": {"method": "r²SCAN", "program": "our DFT code", "energy_above_hull_meV_per_atom": 0, "magnetic_order": "none"}, "notes_on_the_results": {"notes": ["Charges from +4 to −2 were calculated, in a supercell of 56 atoms whose images lie 9.6 Å apart. There, at one mean-value k-point, away from Γ, VASP relaxed 57 defect structures with PBEsol, and then, with r²SCAN, the best at each charge that the defect held. A relaxation stops, often at its first step in the second functional, once it is predicted to gain under 4 meV more in the first or 8 meV in the second, and that gain is counted. One that runs out of steps may have up to 50 meV left. The size correction (after Kumagai and Oba) uses a static permittivity of 8.8 to 10.0 by axis. Of two sites it is on the one that is lowest at a charge of −2, by 0.23 eV in PBEsol. Its other charges were started only there, and on another site its levels may differ.", "VASP then ran HSE06 on five of the defect's structures and on the perfect cell, with the atoms held. Those are the states that were stable in r²SCAN or might become so, and the hybrid hasn't tested any other charge. The valence-band top is the perfect cell's highest level, moved by r²SCAN's step from its k-point to the true top, and the gap of 3.5 eV is HSE06's by our DFT code.", "As the Fermi level rises through the gap, the defect's charge seems to go from +2 to 0, then −2. (+2/0) isn't settled: at a charge of +1, its electron might trap itself in so polar a crystal, and no distortion that would trap it was calculated. Whatever that state's energy, the charges +2 and 0 cross 0.70 eV above the valence-band top and 2.80 eV below the conduction-band bottom. The charge of 0 may not be stable at all, since the state at a charge of +1 may lie lower. (0/−2) lies 1.34 eV above the valence-band top and 2.16 eV below the conduction-band bottom. It takes more than one electron at once (negative U), and there the charge −1 lies 0.38 eV higher.", "Counting from the valence-band top, the study from r²SCAN's energies, in the same gap, has (+2/0) unsettled at 0.71 eV; (0/−1) at 1.27 eV; (−1/−2) at 1.34 eV. That study's energy at a charge of −1 isn't plain r²SCAN's, whose self-interaction tends to spread a carrier. The trapped hole's energy is taken from its orbital, as calculated in the same structure without that carrier.", "At a charge of −2, its 6 nearest S (at first 2.56 to 2.66 Å away) move about 0.05 Å outwards. At a charge of 0, its 6 nearest S (at first 2.56 to 2.66 Å away) move by up to 0.2 Å outwards and 0.6 Å inwards, and two S have formed a bond of 2.06 Å. At a charge of +2, one S atom nearby moves 2.3 Å, into the empty site, and then has 2 S at 2.04 to 2.12 Å.", "With self-interaction taken out, the study in r²SCAN traps a hole 1.34 eV from the valence-band top, at a charge of −1. Methods can differ by half an eV or more on such a carrier, even on one structure.", "The study in r²SCAN has these doubts, which the hybrid hasn't tested. With the Fermi level at the valence-band top, Ge on Mg's site and a distant vacancy of Ge together cost 2.4 eV less, so there this vacancy may turn into such a pair.", "HSE06 often makes so wide a gap too narrow, by a few tenths of an eV or, in the widest, by over 2 eV, so levels may lie further from one edge or both than is given, and one just inside the true gap may be missed."]}, "run_times": {"this_property": ["Our DFT code, r²SCAN single point (28 atoms, 18 k-points): 12 s on 4 vCPUs (AMD EPYC).", "Our DFT code, HSE06 single point with band energies (28 atoms, 18 k-points, bands at 1 k-point): 98 s on 32 vCPUs (AMD EPYC).", "Our DFT code, r²SCAN single point with band energies (28 atoms, 32 k-points, bands at 4 k-points): 22 s on 4 vCPUs (AMD EPYC).", "Our DFT code, r²SCAN DFPT Γ-point phonons, permittivity and Born charges with their ground state (28 atoms, 36 k-points, further k-points of its own for the field's response): 2.9 min on 16 vCPUs (AMD EPYC).", "pydefect, finite-size charge corrections, 62 runs: 2 to 6 s each on 4 vCPUs, summing to 3.0 min.", "Its runs, timed or not, include those on the perfect crystal, and the semilocal search for the defect's structures."]}}